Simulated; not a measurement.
{"formula": "CsK3O2", "space_group": "Pn-3m", "property": "relaxed structure and formation energy", "method": {"name": "r²SCAN+rVV10", "program": "dft"}, "notes": ["A learned potential took the relaxation's first steps, and DFT finished it. No distortion of lower symmetry was looked for, except any that an order of spins or orbitals brings, so the crystal may be unstable against one.", "The hull is built from a list of measured and predicted phases of these elements, in the same method. Most of those were relaxed by a learned potential and then loosely by DFT, which in a few left the potential's cell as it was.", "The formation energy is relative to bcc Cs, bcc K and O₂ molecules.", "Our list of phases has no other structure of this formula, so none was compared.", "The gap in r²SCAN+rVV10 is typically 20 to 30% too narrow, by our tests."], "values": {"formation_energy_eV_per_atom": -1.151, "energy_above_hull_meV_per_atom": 58, "cohesive_energy_eV_per_atom": 2.69, "band_gap_eV": 1.76, "gap_is_direct": true, "least_direct_gap_eV": 1.76, "density_g_per_cm3": 3.32, "volume_Å3_per_atom": 23.54, "magnetic_order": "none", "dimensions_of_bonding": 3, "is_polar": false, "nearest_neighbours_Å": {"Cs–O": 2.84, "K–O": 2.84}, "neighbours": {"Cs": "4 O at 2.84 Å [CsO₄ tetrahedron]", "K": "4 O at 2.84 Å [KO₄ tetrahedron]", "O": "2 Cs at 2.84 Å and 6 K at 2.84 Å [OCs₂K₆ cube]"}, "shortest_distances_of_other_pairs_Å": {"Cs–K": 3.28, "K–K": 3.28}, "lowest_mixture_of_other_formulas": [{"formula": "K2O", "space_group": "Fm-3m", "share_of_atoms": 0.75, "formation_energy_eV_per_atom": -1.214, "structure_is_from": "the Materials Project"}, {"formula": "Cs2O", "space_group": "R-3m", "share_of_atoms": 0.25, "formation_energy_eV_per_atom": -1.195, "structure_is_from": "the Materials Project"}], "energy_above_that_mixture_meV_per_atom": 58}, "structure": {"origin_choice": 2, "cell": {"a": 6.561}, "sites": [["Cs", "2a", 0.25, 0.25, 0.25], ["K", "6d", 0.25, 0.75, 0.75], ["O", "4b", 0, 0, 0]], "relaxed_in": "r²SCAN+rVV10", "before_relaxation": {"source": "a calculated one from the Alexandria database", "space_group": "Pn-3m", "origin_choice": 2, "cell": {"a": 6.728}, "sites": [["Cs", "2a", 0.25, 0.25, 0.25], ["K", "6d", 0.25, 0.75, 0.75], ["O", "4b", 0, 0, 0]]}}, "notes_on_the_results": {"notes": ["The relaxed crystal is itself among the listed phases, one from Alexandria.", "No moments survive from a start with parallel spins.", "The band gap is direct, at Γ."], "on_the_method": {"known_error": "On compounds with a large volume per atom in our tests, it missed measured formation enthalpies by 0.06 eV per atom and volumes by 1.7% on average. Its competing phases and elements may have used any of our builds. Put on one zero, their energies agreed within 0.13 meV per atom in nine of ten, but about one magnetic run in fifty ended in another state."}}, "run_times": {"relaxation_and_ground_state": ["The learned potential PET-MAD, first guess at the structure, which DFT may not use (12 atoms): 12 s on 4 vCPUs (AMD EPYC).", "r²SCAN+rVV10 single point, 2 runs (12 atoms): 16 s (32 k-points, spin-polarised) and 18 s (128 k-points) on 4 vCPUs (Intel Xeon).", "r²SCAN+rVV10 relaxation (12 atoms, 32 k-points, 4 steps): 15 s on 4 vCPUs (Intel Xeon).", "r²SCAN+rVV10 single point with band energies, 2 runs (12 atoms, 32 k-points): 11 s (bands at 2 k-points) and 17 s (bands at 19 k-points) on 4 vCPUs (Intel Xeon).", "Together these used 5.9 vCPU-minutes."]}}